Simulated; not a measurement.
{"formula": "Sr5Sn2Te2", "space_group": "Cmce", "property": "spin–orbit splittings at the band edges", "method": {"name": "r²SCAN with spin–orbit coupling", "program": "dft", "known_error": "In our tests on 11 semiconductors with no atom heavier than tellurium, r²SCAN's split-off energies were typically 5% under the measured ones (in Carrier and Wei, arXiv:cond-mat/0403409), while its gaps are usually too narrow, and its spin splittings have had only one test against measurement (Sakano et al., arXiv:1205.3005)."}, "notes": ["The bands, and so the gap, were made self-consistent with spin–orbit coupling, with no atom moved.", "The crystal has an inversion, which with time reversal keeps every level twofold, so no band's spins are split.", "Coordinates of k are in the reciprocal axes of the conventional cell.", "The remaining notes are on the crystal's structure and ground state.", "Without spin–orbit coupling, a narrow gap in r²SCAN+rVV10 of a compound of Sb, Te, Hg or Tl can be too wide as well as too narrow."], "values": {"r²SCAN_gap_without_the_coupling_eV": 1.07, "r²SCAN_gap_with_the_coupling_eV": 1.05, "valence_top_at": "zone-boundary point k = (0.5, 0.5, 0.5)", "conduction_bottom_at": "near k = (0, 0.58, 0.42)", "valence_spin_splitting_meV": 0, "valence_spin_splitting_coefficient_α_eV_Å": 0, "conduction_spin_splitting_meV": 0, "conduction_spin_splitting_coefficient_α_eV_Å": 0}, "structure": {"cell": {"a": 16.917, "b": 8.662, "c": 8.679}, "sites": [["Sr", "4a", 0, 0, 0], ["Sr", "16g", 0.1355, 0.1706, 0.3324], ["Sn", "8f", 0, 0.1219, 0.6219], ["Te", "8d", 0.2048, 0, 0]], "relaxed_in": "r²SCAN+rVV10", "starting_structure": "a guess, made by putting other elements into another crystal's structure, and relaxing or resizing it with learned potentials"}, "ground_state": {"method": "r²SCAN+rVV10", "program": "dft", "energy_above_hull_meV_per_atom": 0, "magnetic_order": "none"}, "notes_on_the_results": {"notes": ["Without the coupling, neither edge is a threefold level that lies clear of the other bands, so no split-off energy is given."]}, "run_times": {"this_property": ["r²SCAN single point, 2 runs (18 atoms): 12 s (3×3×3 k-mesh) and 19 s (72 k-points) on 4 vCPUs (Intel Xeon).", "r²SCAN single point with band energies, 5 runs (18 atoms, 3×3×3 k-mesh): from 11 s (bands at 15 k-points) to 21 s (bands at 62 k-points) on 16 vCPUs (AMD EPYC), summing to 84 s.", "r²SCAN+SOC single point with band energies (18 atoms, 3×3×3 k-mesh, with a search for the band edges over many further k-points): 25 s on 16 vCPUs (AMD EPYC).", "Together these used 31 vCPU-minutes."]}}